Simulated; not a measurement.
{"material": "amorphous SiO₂/largely crystalline HfO₂ with an oxide layer of 75% U and 25% B", "family": "dipole layers between amorphous silica and largely crystalline hafnia", "design": {"dopant": "U", "codopant": "B", "share": 25}, "added_cations_1e14_per_cm2": {"B": 1.81, "U": 5.44}, "method": "Learned potentials made this structure. NEP89 quenched the two films, and PET-MAD relaxed them, and then, with every mass set to 25 u, melted the middle of the stack at 5000 K, held it at 3200 K for 4.5 ps, cooled it to 1400 K in 9 ps and then to 100 K, and relaxed it. r²SCAN at 500 eV (PAW, Γ point, dipole correction) then relaxed it for up to 12 steps, towards 0.12 eV/Å. Atoms tagged 0 stayed where the potentials put them, and those tagged 2 moved as one body. The undoped stacks' and crystalline oxides' values were calculated beforehand in the DFT code, with the same PAW files. A threshold shift is the vacuum step of a blank, which is the same stack with a layer of HfO₂, less this stack's.", "check_against_measurements": "This method missed its check: for six elements, differences between mean shifts were 0.32 V off, where 0.25 was allowed and predicting no change gives 0.44. That supports a large change's direction, and not its size. The other quantities are unchecked. No measured shift was compared for B. No measured shift was compared for U.", "limits": "There is no silicon channel, gate metal or fixed charge, and the layer was put at the interface by hand. The potentials have no explicit long-range electrostatics. PET-MAD's energies favour large dipoles more than r²SCAN's do, so it probably exaggerates differences between layers. The slab's free faces can set its gap. The melt's height is fixed by an assumed volume for each oxide, which the added thickness mostly repeats.", "note": "This is one small glass. Its step scatters from glass to glass by 0.6 to 1.2 V, depending on the layer, so only the mean of many is a prediction. A state's shares are as the DFT code divides it among the atoms, and another division would give other shares.", "zero_of_the_shifts": "The blank only adds HfO₂ to HfO₂, which should shift nothing, yet its vacuum step lies 0.26 ± 0.05 V from that of the stack with no layer, for an unknown cause. So the zero of these shifts is unsure by about that much, and those from the blank were mostly more negative than the measured ones.", "threshold_shift_of_all_cells_V": {"mean": -0.336, "standard_error": 0.064, "cells": 117, "mean_from_the_stack_with_no_layer": -0.076}, "r2SCAN": {"vacuum_step_hafnia_less_silica_eV": -1.833, "slab_gap_eV": 1.703, "highest_filled_state_shares": {"O": 0.95, "Si": 0.0, "Hf": 0.05, "U": 0.01, "B": 0.0}, "lowest_empty_state_shares": {"O": 0.09, "Si": 0.0, "Hf": 0.01, "U": 0.9, "B": 0.0}, "threshold_shift_V": 0.158, "largest_force_left_eV_per_angstrom": 0.098, "dopants": {"B": {"effective_coordination_number": 2.98, "oxygen_bond_angstrom": 1.366, "share_of_its_oxygens_on_Si": 0.2, "share_of_its_oxygens_on_Hf": 0.6}, "U": {"effective_coordination_number": 4.5, "oxygen_bond_angstrom": 2.024, "share_of_its_oxygens_on_Si": 0.26, "share_of_its_oxygens_on_Hf": 0.56}}, "Si_O_Si_bridges": 44, "oxygens_on_one_Si": 9, "O_O_bonds": 0}, "structure_from_the_learned_potentials": {"cell_angstrom": [10.5, 10.5, 30.0], "elements": "O O O Si O O O Si Si Si O O O O Si O O O O O O O O O O Si Si O O O Si Si O Si O O Si O O O Si Si Si O Si O O Si O O O O O O O O Si O Si O O Si Si O Si O Si Si O Si O O O Hf O O Hf O O Hf O O O Hf O O Hf Hf Hf O O Hf Hf O O O Hf Hf O O O O O O O Hf O Hf Hf Hf O O O O O O O Hf O O Hf O O Hf O Hf O O O Hf Hf O Hf O O O O O O O O Hf Hf O O O O O O O O U O O O U U B U O B O O O U O O O U O O O O", "tags": "10011101101011011000001010011010111000100000101001110010001011000011011122122111111212222111221121222212211112121222111122112111111121211222212111111111111111111111111111111", "positions_angstrom": [[2.664, 8.051, 14.432], [8.244, 7.063, 5.052], [1.873, 1.411, 6.871], [5.65, 4.222, 11.52], [9.398, 3.89, 12.446], [2.323, 6.232, 10.083], [1.326, 9.439, 7.14], [7.39, 6.437, 10.703], [9.99, 2.722, 9.504], [7.905, 9.722, 8.347], [6.828, 4.117, 14.767], [9.821, 8.393, 6.33], [6.299, 7.624, 10.822], [0.968, 2.629, 10.132], [4.308, 3.884, 6.26], [2.193, 6.116, 12.565], [5.585, 3.462, 10.083], [9.495, 9.501, 8.677], [7.973, 9.884, 5.136], [5.726, 4.216, 5.537], [7.394, 2.097, 5.404], [3.8, 10.243, 7.365], [4.632, 9.741, 10.867], [7.485, 3.846, 7.453], [7.423, 5.957, 9.156], [7.238, 3.66, 5.84], [0.405, 1.994, 6.62], [0.432, 1.747, 12.483], [4.258, 3.715, 14.694], [1.698, 5.361, 7.607], [6.161, 9.238, 10.892], [2.68, 9.256, 7.988], [6.953, 5.164, 11.612], [3.034, 9.981, 10.983], [9.036, 1.99, 10.622], [7.784, 0.582, 7.466], [1.443, 4.853, 6.076], [3.001, 4.612, 5.566], [2.718, 1.028, 11.446], [8.394, 4.509, 5.062], [8.338, 4.94, 8.311], [3.43, 1.327, 7.261], [1.965, 6.646, 8.546], [0.536, 7.417, 8.603], [1.972, 7.711, 13.024], [4.382, 4.26, 7.864], [9.382, 4.217, 9.32], [0.031, 8.687, 7.733], [7.431, 8.528, 7.309], [2.388, 9.726, 9.514], [2.026, 2.107, 14.826], [5.958, 9.52, 15.028], [0.649, 3.451, 5.984], [0.347, 5.81, 5.273], [6.964, 9.838, 9.619], [4.195, 2.248, 6.173], [9.213, 5.822, 5.588], [9.158, 5.789, 7.215], [5.707, 3.085, 14.242], [9.852, 1.128, 5.74], [8.551, 6.379, 14.236], [1.667, 2.271, 11.557], [8.248, 0.815, 5.912], [3.086, 7.684, 7.927], [8.273, 8.459, 5.893], [10.147, 2.132, 8.016], [2.823, 5.118, 11.275], [4.226, 3.381, 9.201], [3.798, 1.894, 8.733], [9.413, 2.257, 12.207], [7.214, 4.929, 19.705], [8.86, 6.804, 11.267], [9.162, 1.042, 22.672], [5.238, 9.878, 23.373], [6.86, 9.779, 12.24], [3.964, 2.736, 24.571], [5.437, 6.199, 23.061], [4.889, 6.148, 21.017], [9.505, 7.973, 22.149], [1.552, 4.45, 20.693], [10.073, 5.433, 20.98], [3.382, 10.05, 16.635], [8.162, 8.101, 17.105], [2.858, 7.761, 24.317], [5.982, 9.934, 18.362], [1.07, 4.412, 22.878], [5.331, 2.666, 23.03], [7.792, 0.999, 24.209], [0.4, 6.408, 22.86], [9.037, 9.233, 14.609], [1.596, 1.17, 18.679], [6.395, 6.682, 17.553], [2.618, 4.414, 24.18], [3.418, 9.716, 24.766], [8.894, 3.775, 22.466], [7.235, 7.027, 21.987], [10.499, 2.61, 23.137], [4.431, 7.961, 20.369], [6.037, 8.147, 23.862], [6.886, 5.986, 24.558], [3.824, 4.319, 22.535], [6.352, 4.384, 22.654], [5.121, 5.087, 18.126], [8.752, 9.52, 24.171], [1.163, 8.356, 23.408], [2.214, 1.28, 16.735], [6.368, 7.626, 19.381], [3.064, 8.02, 16.358], [6.344, 0.799, 20.324], [8.013, 7.62, 23.732], [1.267, 5.441, 18.842], [9.16, 2.669, 24.69], [4.294, 1.872, 16.933], [1.487, 2.744, 24.743], [1.588, 6.17, 24.622], [1.142, 0.753, 23.202], [3.355, 7.136, 18.642], [8.774, 4.007, 20.446], [7.558, 5.376, 16.647], [7.588, 2.997, 16.636], [10.249, 9.849, 22.609], [3.891, 7.789, 22.659], [2.783, 5.843, 15.998], [5.307, 4.429, 20.123], [6.175, 0.056, 24.948], [9.542, 1.115, 19.859], [8.101, 9.988, 20.549], [0.519, 0.095, 16.193], [9.82, 7.799, 19.397], [1.274, 7.437, 19.298], [3.067, 5.06, 17.875], [2.248, 3.442, 16.93], [7.924, 4.312, 24.056], [1.214, 8.102, 17.344], [6.455, 0.937, 22.644], [1.813, 6.46, 21.227], [7.782, 0.288, 16.165], [6.685, 2.751, 24.539], [9.316, 6.045, 24.068], [3.841, 0.939, 22.695], [4.043, 6.027, 24.58], [8.143, 8.004, 20.388], [2.717, 1.135, 24.341], [2.304, 2.426, 21.25], [4.262, 0.817, 19.616], [0.415, 10.42, 20.811], [5.751, 3.056, 12.632], [7.956, 2.034, 20.667], [5.01, 7.533, 16.542], [2.153, 3.715, 12.256], [5.454, 2.593, 20.929], [2.547, 0.674, 20.494], [3.303, 4.134, 19.672], [0.344, 7.647, 13.206], [9.436, 10.452, 18.287], [5.586, 0.467, 16.843], [9.747, 5.883, 12.985], [7.835, 2.578, 17.908], [9.593, 9.326, 16.649], [4.394, 5.214, 11.771], [7.358, 4.21, 16.036], [0.034, 2.817, 20.728], [0.474, 4.747, 14.624], [2.622, 9.039, 20.197], [7.408, 10.415, 14.134], [8.463, 1.458, 13.232], [2.406, 8.861, 11.968], [5.42, 9.531, 21.235], [2.27, 4.088, 14.784], [9.014, 2.842, 18.565], [3.052, 3.944, 10.092], [5.861, 1.557, 14.766], [6.829, 1.782, 18.439]]}, "structure_after_r2SCAN": {"cell_angstrom": [10.5, 10.5, 30.0], "elements": "O O O Si O O O Si Si Si O O O O Si O O O O O O O O O O Si Si O O O Si Si O Si O O Si O O O Si Si Si O Si O O Si O O O O O O O O Si O Si O O Si Si O Si O Si Si O Si O O O Hf O O Hf O O Hf O O O Hf O O Hf Hf Hf O O Hf Hf O O O Hf Hf O O O O O O O Hf O Hf Hf Hf O O O O O O O Hf O O Hf O O Hf O Hf O O O Hf Hf O Hf O O O O O O O O Hf Hf O O O O O O O O U O O O U U B U O B O O O U O O O U O O O O", "tags": "10011101101011011000001010011010111000100000101001110010001011000011011122122111111212222111221121222212211112121222111122112111111121211222212111111111111111111111111111111", "positions_angstrom": [[2.578, 8.126, 14.429], [8.244, 7.063, 5.052], [1.873, 1.411, 6.871], [5.616, 4.257, 11.51], [9.386, 3.916, 12.367], [2.293, 6.228, 10.089], [1.326, 9.439, 7.14], [7.369, 6.445, 10.687], [9.97, 2.723, 9.49], [7.905, 9.722, 8.347], [6.78, 4.188, 14.731], [9.821, 8.393, 6.33], [6.291, 7.646, 10.825], [0.944, 2.66, 10.132], [4.308, 3.884, 6.26], [2.129, 6.166, 12.559], [5.574, 3.489, 10.081], [9.495, 9.501, 8.677], [7.973, 9.884, 5.136], [5.726, 4.216, 5.537], [7.394, 2.097, 5.404], [3.8, 10.243, 7.365], [4.656, 9.805, 10.885], [7.485, 3.846, 7.453], [7.405, 5.955, 9.146], [7.238, 3.66, 5.84], [0.405, 1.994, 6.62], [0.393, 1.767, 12.473], [4.218, 3.783, 14.681], [1.698, 5.361, 7.607], [6.171, 9.257, 10.903], [2.68, 9.256, 7.988], [6.914, 5.194, 11.604], [3.054, 10.034, 10.968], [9.017, 1.98, 10.599], [7.784, 0.582, 7.466], [1.443, 4.853, 6.076], [3.001, 4.612, 5.566], [2.706, 1.068, 11.451], [8.394, 4.509, 5.062], [8.338, 4.94, 8.311], [3.43, 1.327, 7.261], [1.965, 6.646, 8.546], [0.536, 7.417, 8.603], [1.948, 7.784, 12.996], [4.382, 4.26, 7.864], [9.38, 4.227, 9.325], [0.031, 8.687, 7.733], [7.431, 8.528, 7.309], [2.404, 9.747, 9.515], [1.956, 2.176, 14.793], [5.849, 9.664, 15.093], [0.649, 3.451, 5.984], [0.347, 5.81, 5.273], [6.995, 9.85, 9.648], [4.195, 2.248, 6.173], [9.213, 5.822, 5.588], [9.158, 5.789, 7.215], [5.661, 3.151, 14.224], [9.852, 1.128, 5.74], [8.584, 6.302, 14.003], [1.631, 2.295, 11.552], [8.248, 0.815, 5.912], [3.086, 7.684, 7.927], [8.273, 8.459, 5.893], [10.147, 2.132, 8.016], [2.805, 5.126, 11.259], [4.221, 3.38, 9.196], [3.798, 1.894, 8.733], [9.378, 2.286, 12.176], [7.148, 4.986, 19.684], [8.856, 6.806, 11.223], [9.069, 1.096, 22.618], [5.146, 9.932, 23.319], [6.859, 9.745, 12.293], [3.872, 2.79, 24.517], [5.345, 6.253, 23.006], [4.803, 6.203, 20.958], [9.415, 8.035, 22.081], [1.507, 4.49, 20.66], [10.008, 5.512, 20.922], [3.326, 10.118, 16.632], [8.079, 8.173, 17.091], [2.765, 7.816, 24.263], [5.867, 9.916, 18.228], [0.977, 4.466, 22.824], [5.239, 2.72, 22.976], [7.699, 1.053, 24.154], [0.308, 6.462, 22.806], [9.009, 9.24, 14.622], [1.555, 1.246, 18.649], [6.338, 6.773, 17.494], [2.525, 4.469, 24.126], [3.326, 9.77, 24.712], [8.811, 3.844, 22.412], [7.14, 7.095, 21.93], [10.407, 2.664, 23.083], [4.355, 8.008, 20.318], [5.944, 8.201, 23.808], [6.794, 6.04, 24.504], [3.731, 4.373, 22.481], [6.26, 4.438, 22.599], [5.062, 5.173, 18.094], [8.659, 9.574, 24.117], [1.071, 8.411, 23.354], [2.126, 1.332, 16.71], [6.283, 7.684, 19.337], [2.995, 8.071, 16.344], [6.256, 0.873, 20.293], [7.92, 7.675, 23.678], [1.201, 5.474, 18.81], [9.068, 2.723, 24.636], [4.184, 1.977, 16.866], [1.394, 2.799, 24.688], [1.496, 6.224, 24.567], [1.049, 0.807, 23.148], [3.254, 7.183, 18.575], [8.722, 4.073, 20.395], [7.512, 5.481, 16.585], [7.44, 3.103, 16.654], [10.156, 9.903, 22.555], [3.799, 7.843, 22.605], [2.71, 5.888, 15.95], [5.245, 4.488, 20.081], [6.083, 0.11, 24.894], [9.44, 1.17, 19.829], [8.01, 10.046, 20.488], [0.494, 0.111, 16.176], [9.732, 7.889, 19.321], [1.172, 7.456, 19.281], [3.012, 5.127, 17.856], [2.143, 3.514, 16.869], [7.831, 4.366, 24.002], [1.124, 8.144, 17.316], [6.362, 0.992, 22.59], [1.753, 6.513, 21.178], [7.814, 0.374, 16.068], [6.593, 2.805, 24.484], [9.224, 6.099, 24.014], [3.749, 0.994, 22.64], [3.95, 6.081, 24.525], [8.057, 8.059, 20.338], [2.624, 1.189, 24.287], [2.24, 2.444, 21.17], [4.168, 0.85, 19.502], [0.349, 10.48, 20.755], [5.693, 3.088, 12.62], [7.865, 2.108, 20.635], [4.926, 7.566, 16.484], [2.088, 3.765, 12.248], [5.346, 2.635, 20.868], [2.481, 0.687, 20.461], [3.245, 4.174, 19.618], [0.312, 7.743, 13.106], [9.331, 10.558, 18.212], [5.448, 0.537, 16.797], [9.89, 5.902, 12.834], [7.732, 2.62, 17.884], [9.578, 9.331, 16.661], [4.357, 5.248, 11.778], [7.283, 4.302, 16.005], [-0.038, 2.872, 20.695], [0.431, 4.846, 14.552], [2.535, 9.084, 20.128], [7.404, 10.448, 14.146], [8.391, 1.536, 13.207], [2.448, 8.903, 11.956], [5.304, 9.596, 21.167], [2.222, 4.144, 14.767], [8.919, 2.88, 18.528], [3.051, 3.935, 10.104], [5.832, 1.63, 14.77], [6.752, 1.764, 18.397]]}, "run_times": ["melt and quench of 2 cells with the learned potential PET-MAD, 64 runs (173 atoms): 2,401 to 6,276 s each on 4 vCPUs (AMD EPYC, Intel Xeon).", "r²SCAN relaxation, 126 runs (173 atoms): 574 to 7,458 s each on 16 vCPUs (AMD EPYC, Intel Xeon).", "HSE06 single point, 4 runs (173 atoms): 693 to 2,666 s each on 16 vCPUs (AMD EPYC, Intel Xeon)."]}